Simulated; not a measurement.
{"formula": "Ca3Ag2", "space_group": "Immm", "property": "relaxed structure and formation energy", "method": {"name": "r²SCAN", "program": "dft", "known_error": "On alloys and other crystals with few anions or none in our tests, it missed measured formation enthalpies by 0.05 eV per atom and volumes by 1.5% on average. Its competing phases and elements may have used any of our builds. Put on one zero, their energies agreed within 0.13 meV per atom in nine of ten, but about one magnetic run in fifty ended in another state."}, "notes": ["A learned potential took the relaxation's first steps, and DFT finished it. No distortion of lower symmetry was looked for, except any that an order of spins or orbitals brings, so the crystal may be unstable against one.", "The hull is built from a list of measured and predicted phases of these elements, in the same method. Most of those were relaxed by a learned potential and then loosely by DFT, which in a few left the potential's cell as it was.", "In our tests the cohesive energies of 22 transition metals missed by 0.4 eV per atom on average, and a compound carries its elements' errors in proportion.", "The states at the Fermi level are averaged over about 0.1 eV.", "A label such as Ca1 counts that element's sites, in the structure's order.", "The formation energy is relative to fcc Ca and fcc Ag."], "structure": {"cell": {"a": 4.614, "b": 6.803, "c": 9.298}, "sites": [["Ca", "2a", 0, 0, 0], ["Ca", "4j", 0.5, 0, 0.3001], ["Ag", "4h", 0, 0.2029, 0.5]], "relaxed_in": "r²SCAN", "before_relaxation": {"source": "a calculated one from the Alexandria database", "space_group": "Immm", "cell": {"a": 4.612, "b": 6.881, "c": 9.301}, "sites": [["Ca", "2a", 0, 0, 0], ["Ca", "4j", 0.5, 0, 0.3005], ["Ag", "4h", 0, 0.2049, 0.5]]}}, "values": {"formation_energy_eV_per_atom": -0.221, "energy_above_hull_meV_per_atom": 46, "cohesive_energy_eV_per_atom": 2.62, "band_gap_eV": 0.0, "states_at_fermi_level_per_eV_per_atom": 0.7, "unenhanced_sommerfeld_coefficient_mJ_per_K2_per_mol_of_atoms": 1.66, "density_g_per_cm3": 3.82, "volume_Å3_per_atom": 29.18, "magnetic_order": "none", "dimensions_of_bonding": 3, "is_polar": false, "nearest_neighbours_Å": {"Ag–Ag": 2.76, "Ca–Ag": 3.07}, "neighbours": {"Ca1": "4 Ag at 3.07 Å and 8 Ca (4 at 3.62 and 4 at 3.88 Å)", "Ca2": "6 Ag (4 at 3.27 and 2 at 3.45 Å) and 5 Ca (2 at 3.62, 1 at 3.72 and 2 at 3.88 Å)", "Ag": "1 Ag at 2.76 Å and 8 Ca (2 at 3.07, 4 at 3.27 and 2 at 3.45 Å)"}, "lowest_mixture_of_other_formulas": [{"formula": "Ca5Ag3", "space_group": "I4/mcm", "share_of_atoms": 0.8, "formation_energy_eV_per_atom": -0.257, "structure_is_from": "the Materials Project"}, {"formula": "CaAg", "space_group": "Cmcm", "share_of_atoms": 0.2, "formation_energy_eV_per_atom": -0.306, "structure_is_from": "the Materials Project"}], "energy_above_that_mixture_meV_per_atom": 46}, "notes_on_the_results": {"notes": ["Another structure of this formula, one built by analogy in space group R-3, lies 46 meV per atom below the crystal. That structure has a formation energy of −0.267 eV per atom and 29.4 Å³ per atom, and is listed with 15 atoms in its primitive cell. On its own mesh of k-points, that structure's gap is zero in r²SCAN.", "No lower state came from starting with parallel or opposed spins."]}, "run_times": {"relaxation_and_ground_state": ["The learned potential PET-MAD, first guess at the structure, which DFT may not use (5 atoms): 12 s on 4 vCPUs (AMD EPYC).", "r²SCAN single point, 10 runs: from 11 s (5 atoms, 256 k-points, spin-polarised, light settings) to 45 s (10 atoms, 128 k-points, spin-polarised, light settings) on 4 vCPUs (Intel Xeon), summing to 4.0 min.", "r²SCAN single point (10 atoms, 128 k-points, spin-polarised, light settings): 19 s on 16 vCPUs (Intel Xeon).", "r²SCAN relaxation (5 atoms, 256 k-points, 5 steps): 41 s on 4 vCPUs (Intel Xeon).", "r²SCAN relaxation (5 atoms, 648 k-points, 5 steps): 11 s on 16 vCPUs (AMD EPYC).", "r²SCAN single point with band energies (5 atoms, 288 k-points, bands at 244 k-points): 25 s on 4 vCPUs (Intel Xeon).", "Together these used 29 vCPU-minutes."]}}